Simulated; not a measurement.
{"material": "amorphous Nb₆₆Si₂₁Hf₁₃ oxide", "family": "optical oxide films and glasses", "design": {"base": "Nb", "second": "Hf", "second_percent": 13, "third": "Si", "third_percent": 21, "fourth": null, "fourth_percent": 0}, "nominal_atomic_percent": {"Hf": 3.9, "Nb": 19.82, "O": 69.97, "Si": 6.31}, "method": "The learned potential PET-MAD-S 1.6 cooled 6 melts of about 101 atoms (starting temperature 3400 to 3900 K) at 74 to 86 K/ps, with its pressure corrected to DFT's, to 45% of their starting temperature, and then to 300 K in a few ps. r²SCAN+rVV10 then relaxed each glass's atoms and volume at 0 K. Springs kept the hot anions from pairing. So fast a quench leaves more disorder than a real glass has, and the composition may really crystallise or unmix. VASP then calculated the cells in r²SCAN+rVV10 at one k-point, without spin. A cell counts as relaxed if no force is over 0.15 eV/Å. A learned potential proposes how the ions follow a strain or a field, and directions in which it slides are pinned. That can leave one cell's modulus a fifth too high. The moduli are Voigt's averages, an upper bound. Neighbours are counted within 1.32 times the cation's usual distance to its three nearest anions, and their means are over the cations. The mean bond length averages each kind of bond's median. The formation energy is from the elements' crystals and molecules, whose runs had their own cutoff and k-meshes, with no correction. The electrons' responses are plain r²SCAN's. The spectrum is of independent electrons on a finer mesh, with the empty bands raised by HSE06's shift. Tauc's line is fitted where α is 30,000 to 200,000 per cm, and no gap is given where it ends well below the cells' lowest transitions. The index is at 633 nm, from ε∞ in a finite field, with that spectrum's dispersion.", "check_against_measurements": {"summary": "Against measurements on dense films and bulk glasses of oxides and oxynitrides, this method's mean error, and its root-mean-square error in a change, were: density 1% low and 5% (45 cases); Young's modulus 18% low and 21% (29 cases); index 1% high and 3% (34 cases); dielectric constant κ 3% low and 37% (76 cases); Tauc gap 13% low and 23% (31 cases, and 1 with no value). Over amorphous materials of all sorts, they were 1% high and 2% for 50 bond lengths, and 1% high and 13% for 53 coordination numbers. No formation energy or thermal conductivity was compared.", "properties": {"density": {"bar": "met", "least_change_taken_as_resolved": "12%"}, "Young's modulus": {"bar": "missed, with an error in a change of 21% (23% among films), against a bar of 11% and 64% for predicting no change", "least_change_taken_as_resolved": "26%"}, "refractive index": {"bar": "missed, with an error in a change of 4.1% among films, against a bar of 3.5% and 19% for predicting no change", "least_change_taken_as_resolved": "7%"}, "dielectric constant κ": {"bar": "missed, with an error in a change of 37% (45% among films), against a bar of 15% and 90% for predicting no change", "least_change_taken_as_resolved": "57%"}, "Tauc gap": {"bar": "missed, with an error in a change of 23%, against a bar of 9% and 39% for predicting no change", "least_change_taken_as_resolved": "26%"}, "mean bond length": {"bar": "missed, with an error in a change of 2.7% among films, against a bar of 2% and 22% for predicting no change", "least_change_taken_as_resolved": "4%"}, "mean coordination number": {"bar": "missed, with an error in a change of 13% (15% among films), against a bar of 10% and 69% for predicting no change", "least_change_taken_as_resolved": "17%"}}}, "density_g_per_cm3": {"mean": 4.287, "standard_error": 0.029, "cells": 6}, "youngs_modulus_gpa": {"mean": 64.413, "standard_error": 3.664, "cells": 6}, "refractive_index": {"mean": 1.989, "standard_error": 0.003, "cells": 4}, "static_dielectric_constant": {"mean": 15.404, "standard_error": 0.83, "cells": 4}, "tauc_gap_ev": {"mean": 4.277, "standard_error": 0.05, "cells": 4}, "mean_coordination": {"mean": 5.22, "standard_error": 0.029, "cells": 6}, "mean_bond_length_angstrom": {"mean": 1.913, "standard_error": 0.004, "cells": 6}, "formation_energy_ev_per_atom": {"mean": -2.954, "standard_error": 0.008, "cells": 6}, "reuss_lower_bound_on_youngs_modulus_gpa": 54.274, "neighbours": {"Hf": {"O": {"number": 6.125, "median_distance_angstrom": 2.081}}, "Nb": {"O": {"number": 5.417, "median_distance_angstrom": 1.942}}, "O": {"Hf": {"number": 0.347, "median_distance_angstrom": 2.081}, "Nb": {"number": 1.533, "median_distance_angstrom": 1.942}, "Si": {"number": 0.361, "median_distance_angstrom": 1.626}}, "Si": {"O": {"number": 4.026, "median_distance_angstrom": 1.626}}}, "spectrum": {"note": "Near and below the gap it includes the defect states that so fast a quench leaves.", "photon_energy_ev": [3.3, 3.8, 4.3, 4.8, 5.3, 5.8, 6.3, 6.8, 7.3], "epsilon_2": [0.0, 0.0, 0.039, 0.613, 2.18, 3.808, 4.788, 4.613, 4.119]}, "notes_on_the_results": {"remarks": ["HSE06's highest filled and lowest empty levels at Γ, which may be a defect's, lie 4.44, 4.18, 4.06, 4.24 eV apart in the cells. It puts the six levels on each side of the gap 1.08 eV further apart, on average, than r²SCAN does.", "Tauc's line is fitted to the cells' mean r²SCAN spectrum of independent electrons, raised by that much, where α is 30,000 to 200,000 cm⁻¹. α first reaches 10,000 cm⁻¹ at 4.45 eV and 100,000 cm⁻¹ at 5.00 eV.", "The cells' own indices are 1.989, 1.990, 1.980, 1.996, and those cells' mean density is 4.322 g/cm³."]}, "run_times": ["melt and quench on the learned potential PET-MAD-S 1.6 (with VASP's single points, to correct its pressure), 6 runs (100 to 103 atoms): 6,736 to 10,762 s each on 4 vCPUs (AMD EPYC).", "r²SCAN+rVV10 relaxation in VASP, 6 runs (100 to 103 atoms): 312 to 1,017 s each on 16 vCPUs (AMD EPYC, Intel Xeon).", "r²SCAN response to a field in VASP, 4 runs (100 to 103 atoms): 2,082 to 4,072 s each on 16 vCPUs (AMD EPYC, Intel Xeon).", "r²SCAN+rVV10 force constants in VASP, 4 runs (100 to 103 atoms): 574 to 943 s each on 16 vCPUs (AMD EPYC).", "r²SCAN+rVV10 elastic constants in VASP, 6 runs (100 to 103 atoms): 950 to 1,982 s each on 16 vCPUs (AMD EPYC).", "HSE06 levels in VASP, 4 runs (100 to 103 atoms): 227 to 317 s each on 16 vCPUs (AMD EPYC, Intel Xeon).", "r²SCAN optical spectrum in VASP, 4 runs (100 to 103 atoms): 874 to 988 s each on 16 vCPUs (AMD EPYC, Intel Xeon).", "r²SCAN response to a field in VASP (again, by damped steps, as the Born charges had missed their sum rule), 3 runs (100 to 103 atoms): 3,549 to 6,747 s each on 16 vCPUs (AMD EPYC, Intel Xeon)."]}